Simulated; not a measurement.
{"formula": "C6H8Cl2N2Pt", "space_group": "P2/c", "property": "refractive index and optical absorption", "method": {"name": "r²SCAN+rVV10 by independent particles, moved to HSE06's gap, without excitons, local fields, phonons or spin–orbit coupling", "program": "dft", "known_error": "In our tests on three crystals of molecules or rare-gas atoms the refractive index was 6 to 9% too high, partly because their relaxed cells are denser than the measured ones."}, "notes": ["If p, d or f levels of Pt form a band edge, spin–orbit coupling mixes them, which can brighten a weak or forbidden transition, though not one that parity forbids, and can shrink the spread between polarisations.", "If this gap lies between the filled and the empty d levels of Pt, excitations within that shell can absorb light far below it.", "The onsets rest on HSE06's gap, which is too narrow in such crystals, and leave out excitons, which lower a real edge and so take back much of that error, or reverse it. In our two tests, that gap lay 0.3 and 0.4 eV above the measured edge of absorption.", "Coordinates of k are in the reciprocal axes of the conventional cell."], "caution": "Some of these results are doubtful; see the notes after them.", "values": {"refractive_index_at_long_wavelengths": 1.85, "electronic_permittivity": 3.41, "refractive_index_at_589_nm": 1.89, "refractive_index_at_589_nm_by_polarisation": {"at 11° from c": 1.78, "at 15° from a": 1.94, "along b": 1.94}, "birefringence_at_long_wavelengths": 0.166, "birefringence_at_589_nm": 0.162, "abbe_number": 26, "onset_of_direct_absorption_at_1_per_μm_eV": 3.58, "onset_above_band_gap_eV": 0.65, "onset_of_direct_absorption_at_10_per_μm_eV": 4.97, "direct_absorption_at_589_nm_per_μm": 0, "efficiency_of_an_ideal_solar_cell_0.5_μm_thick_by_direct_absorption_percent": 1.0}, "structure": {"cell": {"a": 6.931, "b": 10.391, "c": 6.559, "beta": 115.76}, "sites": [["N", "4g", 0.2156, 0.1395, 0.3195], ["H", "4g", 0.1942, 0.415, 0.8155], ["H", "4g", 0.2841, 0.1328, 0.209], ["H", "4g", 0.3357, 0.1323, 0.4804], ["H", "4g", 0.3948, 0.3768, 0.3852], ["Pt", "2e", 0, 0.9944, 0.25], ["C", "4g", 0.1097, 0.2637, 0.2875], ["C", "4g", 0.1107, 0.4939, 0.2881], ["C", "4g", 0.2222, 0.3787, 0.3263], ["Cl", "4g", 0.2706, 0.1591, 0.8481]], "relaxed_in": "r²SCAN+rVV10", "starting_structure": "a measured one from the Crystallography Open Database"}, "ground_state": {"method": "r²SCAN+rVV10", "program": "dft", "energy_above_hull_meV_per_atom": 213, "magnetic_order": "none"}, "notes_on_the_results": {"notes": ["Every transition is moved up by 1.19 eV, which makes the least direct gap 2.98 eV, as in HSE06. The band gap in HSE06 is 2.93 eV, and without phonons nothing is absorbed between the two.", "The transition across r²SCAN+rVV10's least direct gap, at the zone-boundary point k = (0.5, 0, 0), is forbidden or nearly so: its Kane energy 2|p|²/m is under 0.01 eV. The first transition at that point whose mean Kane energy is 1 eV or more lies 1.99 eV higher.", "Direct absorption that is under 1 per μm, but can still matter in a thick piece, begins at the least direct gap of 2.98 eV.", "Some polarisation reaches 1 per μm at 3.48 eV, but from 4.32 to 4.59 eV none does, and only at 5.05 eV do they all. The first polarisation lies at 9° from c and the last along b, 90° apart. In between, the strongest absorption falls back to 0.31 per μm, at 4.52 eV.", "Up to 10 eV, the mean ε₂, smoothed by 0.1 eV, has peaks of 0.38 at 3.7 eV, 2.2 at 5.1 eV, 5.7 at 6.6 eV and 5.3 at 7.6 eV.", "Sunlight (AM1.5G) offers 2.3 mA/cm² above the band gap of 2.93 eV, of which a film 500 nm thick on a mirror, with no reflection at its front, absorbs 0.4 by direct transitions. With only the radiative loss of a perfect absorber with that gap, a film's efficiency would be 1.0%.", "Spin–orbit coupling, which is left out, narrows the least direct gap by 0.06 eV, and may move the onsets by as much.", "A weaker band lies below the main absorption, and the onset at 1 per μm may be either's.", "The remaining notes are on the crystal's structure and ground state.", "In our tests on crystals of molecules, so narrow a gap in r²SCAN+rVV10 was typically 25 to 40% narrower than HSE06's."]}, "run_times": {"this_property": ["HSE06 single point with band energies (38 atoms, 24 k-points, bands at 4 k-points): 48 s on 16 vCPUs (Intel Xeon).", "r²SCAN+rVV10 single point with independent-particle optics (38 atoms, 48 k-points, 183 bands, k·p interpolation between the k-points): 51 s on 16 vCPUs (Intel Xeon).", "r²SCAN+rVV10 single point with independent-particle optics (38 atoms, 48 k-points, 1 k-point for the optics, 61 empty bands): 44 s on 16 vCPUs (Intel Xeon).", "Together these used 38 vCPU-minutes."]}}